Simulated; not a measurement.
{"formula": "C10H15NO3", "space_group": "P2_1", "property": "relaxed structure and formation energy", "method": {"name": "r²SCAN+rVV10", "program": "dft", "known_error": "On molecular and organic crystals with hydrogen in our tests, none with a Hubbard U, it put 14 formation energies 0.1 eV per atom below their measured enthalpies, and made volumes 5% too small, on average. Its competing phases and elements may have used any of our builds. Put on one zero, their energies agreed within 0.13 meV per atom in nine of ten, but about one magnetic run in fifty ended in another state."}, "notes": ["The hull is built from a list of measured and predicted phases of these elements, in the same method. Most of those were relaxed by a learned potential and then loosely by DFT, which in a few left the potential's cell as it was.", "The formation energy leaves out zero-point energy, which matters with so much hydrogen.", "The cohesive energy is relative to free atoms, and not to free molecules.", "An organic compound can lie far above the hull and still keep, since its bonds change only over high barriers.", "The groups are judged by their atoms' distances, and leave out bonds to metals.", "A label such as C1 counts that element's sites, in the structure's order.", "The formation energy is relative to graphite, H₂ molecules, O₂ molecules and N₂ molecules.", "Our list of phases has no other structure of this formula, so none was compared.", "In a crystal of molecules, the gap in r²SCAN+rVV10 was typically 35 to 45% narrower than by G₀W₀ in our tests."], "values": {"formation_energy_eV_per_atom": -0.301, "energy_above_hull_meV_per_atom": 149, "cohesive_energy_eV_per_atom": 4.63, "band_gap_eV": 4.87, "gap_is_direct": false, "least_direct_gap_eV": 4.95, "density_g_per_cm3": 1.49, "volume_Å3_per_atom": 7.56, "magnetic_order": "none", "covalent_groups_of_non_metals_per_formula_unit": {"C10H15NO3": 1}, "dimensions_of_bonding": 0, "is_polar": true, "nearest_neighbours_Å": {"H–O": 0.99, "C–H": 1.09, "C–O": 1.24, "C–N": 1.34}, "neighbours": {"C1": "1 H at 1.09 Å, 1 N at 1.46 Å and 2 C at 1.53 and 1.54 Å", "C2": "2 H at 1.09 Å (108° apart), 1 N at 1.45 Å and 1 C at 1.53 Å (N–C–C 111°)", "C3 and C6": "1 H at 1.09 to 1.10 Å, 1 O at 1.41 to 1.42 Å and 2 C at 1.53 Å", "C4, C8 and C9": "2 H at 1.09 Å (107 to 108° apart) and 2 C at 1.51 to 1.54 Å (C–C–C 103 to 105°)", "C5": "1 H at 1.10 Å and 3 C at 1.53 Å", "C7": "1 O at 1.24 Å, 1 N at 1.34 Å (O–C–N 125°) and 1 C at 1.51 Å", "C10": "2 H at 1.09 Å (108° apart), 1 O at 1.44 Å and 1 C at 1.53 Å (O–C–C 107°)", "H1, H2, H3, H4, H5, H6, H7, H8, H9, H10, H11, H13, H14 and H15": "1 C at 1.09 to 1.10 Å", "H12": "1 O at 0.99 Å, facing 1 O at 1.68 Å (O–H···O 172°)", "O1": "2 C at 1.42 and 1.44 Å (109° apart)", "O2": "1 H at 0.99 Å and 1 C at 1.41 Å", "O3": "1 C at 1.24 Å", "N": "3 C (1 at 1.34, 1 at 1.45 and 1 at 1.46 Å)"}, "lowest_mixture_of_other_formulas": [{"formula": "C", "share_of_atoms": 0.293}, {"formula": "CH4", "space_group": "I-43m", "share_of_atoms": 0.259, "formation_energy_eV_per_atom": -0.258, "structure_is_from": "the Materials Project"}, {"formula": "NH3·H2O", "space_group": "Pbca", "share_of_atoms": 0.241, "formation_energy_eV_per_atom": -0.675}, {"formula": "H2O", "space_group": "R-3", "share_of_atoms": 0.207, "formation_energy_eV_per_atom": -1.067, "structure_is_from": "the Materials Project"}], "energy_above_that_mixture_meV_per_atom": 149}, "structure": {"cell": {"a": 5.176, "b": 10.088, "c": 8.447, "beta": 96.32}, "sites": [["C", "2a", 0.0077, 0.0004, 0.0621], ["C", "2a", 0.0536, 0.1686, 0.2796], ["C", "2a", 0.0613, 0.9187, 0.3406], ["C", "2a", 0.0814, -0.0032, 0.8908], ["C", "2a", 0.1218, 0.0595, 0.4028], ["C", "2a", 0.1364, 0.8931, 0.1728], ["C", "2a", 0.2922, 0.1784, 0.0401], ["C", "2a", 0.3013, 0.0984, 0.8892], ["C", "2a", 0.4087, 0.0468, 0.4682], ["C", "2a", 0.4268, 0.9034, 0.5275], ["H", "2a", 0.0058, 0.0775, 0.5017], ["H", "2a", 0.0858, 0.5253, 0.1927], ["H", "2a", 0.0611, 0.7956, 0.1331], ["H", "2a", 0.1461, 0.3959, 0.6631], ["H", "2a", 0.1539, 0.6916, 0.7265], ["H", "2a", 0.1411, 0.8979, 0.8587], ["H", "2a", 0.1614, 0.2593, 0.3107], ["H", "2a", 0.2024, 0.4971, 0.9328], ["H", "2a", 0.2809, 0.1647, 0.7864], ["H", "2a", 0.4005, 0.3532, 0.5068], ["H", "2a", 0.4281, 0.8953, 0.6567], ["H", "2a", 0.4545, 0.8484, 0.0772], ["H", "2a", 0.4678, 0.1184, 0.5621], ["H", "2a", 0.4925, 0.0519, 0.8925], ["H", "2a", 0.4696, 0.5618, 0.6278], ["O", "2a", 0.1988, 0.8345, 0.4556], ["O", "2a", 0.4096, 0.8954, 0.173], ["O", "2a", 0.4279, 0.2768, 0.0801], ["N", "2a", 0.1085, 0.1277, 0.1224]], "relaxed_in": "r²SCAN+rVV10", "before_relaxation": {"source": "a measured one from the Crystallography Open Database", "space_group": "P2_1", "cell": {"a": 5.3, "b": 10.354, "c": 8.514, "beta": 96.13}, "sites": [["C", "2a", 0.0152, 0.0004, 0.0592], ["C", "2a", 0.0601, 0.1615, 0.2801], ["C", "2a", 0.0657, 0.916, 0.3336], ["C", "2a", 0.0876, 0, 0.8882], ["C", "2a", 0.1259, 0.0524, 0.3987], ["C", "2a", 0.1393, 0.8936, 0.1656], ["C", "2a", 0.2926, 0.1751, 0.0411], ["C", "2a", 0.3042, 0.0983, 0.8892], ["C", "2a", 0.4068, 0.0383, 0.4634], ["C", "2a", 0.4231, 0.8979, 0.5192], ["H", "2a", 0.0261, 0.0663, 0.4905], ["H", "2a", 0.0585, 0.5262, 0.1873], ["H", "2a", 0.0732, 0.8078, 0.1263], ["H", "2a", 0.1202, 0.3996, 0.6663], ["H", "2a", 0.1219, 0.6836, 0.7217], ["H", "2a", 0.1448, 0.9132, 0.8586], ["H", "2a", 0.1605, 0.2393, 0.3134], ["H", "2a", 0.1735, 0.4977, 0.9411], ["H", "2a", 0.2788, 0.1556, 0.7957], ["H", "2a", 0.4207, 0.357, 0.5117], ["H", "2a", 0.4273, 0.8939, 0.6356], ["H", "2a", 0.432, 0.8733, 0.072], ["H", "2a", 0.4524, 0.0986, 0.5521], ["H", "2a", 0.4697, 0.054, 0.8895], ["H", "2a", 0.4807, 0.5541, 0.6202], ["O", "2a", 0.2012, 0.8316, 0.4452], ["O", "2a", 0.4067, 0.8962, 0.1648], ["O", "2a", 0.4247, 0.2704, 0.0825], ["N", "2a", 0.114, 0.123, 0.1211]]}}, "measured": ["Measured at 183 K: a = 5.300 Å, b = 10.354 Å, c = 8.514 Å and β = 96.13° (Acta Crystallographica E, 2004; COD 2204784). The relaxed volume is 5.6% smaller. In the measured cell, the relaxed fractional coordinates put every atom but H within 0.10 Å of its measured place, and every H within 0.32 Å. A measured place of H is often rough, above all where it was found with X-rays, which hardly see H and put it too near the atom that it is bonded to."], "notes_on_the_results": {"notes": ["DFT reaches this structure both by itself and after a learned potential has taken the relaxation's first steps. No distortion of lower symmetry was looked for, except any that an order of spins or orbitals brings, so the crystal may be unstable against one.", "Its volume ends 6% smaller than in the measured structure from which it began. The calculation leaves out thermal and zero-point expansion.", "The strongest bonds, judged by their lengths, form separate C₁₀H₁₅O₃N groups, and the shortest contact between those is H–O at 1.68 Å. Between atoms other than H it is O–O at 2.67 Å.", "No moments survive from a start with parallel spins.", "The band gap is indirect, from Γ to the zone-boundary point k = (0, 0, 0.5). The least direct gap lies at the zone-boundary point k = (0, 0, 0.5). Here k is in the reciprocal axes of the conventional cell."]}, "run_times": {"relaxation_and_ground_state": ["The learned potential PET-MAD, first guess at the structure, which DFT may not use (58 atoms): 38 s on 4 vCPUs (Intel Xeon).", "r²SCAN+rVV10 single point, 2 runs (58 atoms, 24 k-points, spin-polarised): 13 to 16 s each on 16 vCPUs (AMD EPYC).", "r²SCAN+rVV10 relaxation, 4 runs (58 atoms): from 12 s (16 k-points, 9 steps) to 35 s (84 k-points, 2 steps) on 16 vCPUs (AMD EPYC), summing to 89 s.", "r²SCAN+rVV10 single point with band energies, 3 runs (58 atoms, 24 k-points): from 11 s (bands at 29 k-points) to 20 s (bands at 69 k-points) on 16 vCPUs (AMD EPYC), summing to 42 s.", "Together these used 45 vCPU-minutes."]}}